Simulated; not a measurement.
{"reaction": "GaH2(NEt2) → GaH + HNEt2", "what": "Reductive elimination of H–NEt2 from (diethylamido)dihydridogallium, in the gas", "ligands": {"NEt2": "diethylamido"}, "about": "Each species is calculated as one uncharged molecule in vacuum, in its lowest form found, whatever its form in a real solid, liquid or vapour. Molecules are chosen to fill series, and some have never been made.", "series": ["Reductive elimination of H–NEt2 from MH2(NEt2), in the gas", "Reductive elimination of H–X from GaH2X, in the gas"], "method": {"program": "The DFT code, in Gaussian basis sets, with all electrons and scalar relativity (X2C).", "structures": "Shapes, conformers and spins were searched with the learned potential OrbMol-v2. The lowest few of each spin were then relaxed in PBE0-D3(BJ), which also gave the harmonic vibrations. That used x2c-TZVPPall on C and H, and the energies' basis on other atoms.", "energies": "Single points on those structures, each with a search for lower electronic states, in x2c-TZVPPall (quadruple zeta from K on) with added diffuse functions, and with no counterpoise correction. Open shells are unrestricted, and so is a singlet where that lowers it. Each species has the spin that is lowest in ωB97M-V, which is the main method. ωB97M(2) is a double hybrid.", "CCSD(T)": "On restricted Hartree–Fock orbitals, in x2c-TZVPPall, plus MP2's change on going to x2c-QZVPPall with added diffuse functions. Hf to Hg instead have cc-pwCVTZ-PP and cc-pwCVQZ-PP, with core potentials. The valence is correlated, with any shells just under it, and the rest is frozen. It isn't extrapolated to a complete basis.", "thermal_terms": "An ideal gas at 1 bar, of rigid rotors with PBE0-D3(BJ)'s unscaled harmonic vibrations. The entropy of modes under about 100 cm⁻¹ is damped by Grimme's formula. Only one conformer counts, so entropies and free energies of floppy molecules are rough. All the methods share these terms, and the spin–orbit shift.", "charges_and_bond_orders": "Intrinsic charges and spin populations come from the DFT code's own form of intrinsic atomic orbitals, and bond orders are Wiberg–Mayer indices in similar orbitals.", "spin_orbit_coupling": "Only degenerate radicals' first-order lowering is counted, from their PBE0 orbitals, or for a free atom from the DFT code's built-in PBE atom."}, "check_against_measurements": "This reaction counts as unchecked, as the check had too few cases like it. On 16 measured enthalpies of reductive elimination (of H2, CH4, SiH4 or a halogen, mostly from groups 13 and 14), ωB97M-V is off by a mean of 11 kJ/mol (3.7%), and passes the marks that were set beforehand.", "check_of_the_search": "Of 139 random reactions that were searched again, with 2.5 times the effort and other random starts, 0 of 263 species and 2 of 32 saddles came out over 4 kJ/mol lower. The largest fall in a barrier was 41 kJ/mol (13%). The reaction enthalpies moved by a mean of 0.1 kJ/mol (0.04%). That leaves out 1 whose repeat hadn't ended.", "products_less_reactants": {"enthalpy_at_298_K_kJ_per_mol": {"ωB97M-V": 103.5, "PBE0-D3(BJ)": 111.6, "r²SCAN-D4": 128.1, "ωB97M(2)": 116.0, "CCSD(T)": 111.7}, "agreement": "The 5 values agree on its sign. They span 25 kJ/mol, or 24% of ωB97M-V's.", "its_parts_kJ_per_mol": {"ωB97M-V electronic energy": 100.0, "spin–orbit shift": 0.0, "PBE0-D3(BJ) zero-point energy": 0.7, "heating to 298 K": 2.8}, "PBE0-D3(BJ)_entropy_at_298_K_J_per_mol_K": 145, "ωB97M-V_Gibbs_energy_at_1_bar_kJ_per_mol": {"298 K": 60, "500 K": 30, "700 K": 1}, "D3(BJ)_dispersion's_part_of_PBE0's_value_kJ_per_mol": 10.1}, "barrier": {"path": "One step, in the reactant's spin, in which a hydrogen moves from the centre to the ligand, which leaves. No other mechanism was searched, and one may be faster.", "search": "It's the lowest found in 32 tries with the learned potential OrbMol-v2, refined in PBE0-D3(BJ). Only the potential's own saddle, which lies close by, was followed downhill to both sides.", "check_against_measurements": "This reaction counts as unchecked, as the check had too few cases like it. A check on 9 measured activation energies (of β-hydride elimination from alkyls of B, Al and Ga, and of the decay of SiH4, Si2H6 and GeH4) missed its marks, as only 5 gave a saddle in PBE0. With ωB97M-V added for such saddles, 9 of the same cases give one, and ωB97M-V is off by a mean of 10 kJ/mol (6.3%), and most on Si2H6, whose saddle lies under its products. Its changes between like molecules are 83% off, and too few are clear for a verdict.", "from_the_separate_reactants_to_the_saddle_without_tunnelling": {"enthalpy_at_298_K_kJ_per_mol": {"ωB97M-V": 247.8, "PBE0-D3(BJ)": 232.2, "r²SCAN-D4": 223.0, "ωB97M(2)": 248.8, "CCSD(T)": 237.1}, "agreement": "The 5 values agree on its sign. They span 26 kJ/mol, or 10% of ωB97M-V's.", "its_parts_kJ_per_mol": {"ωB97M-V electronic energy": 255.7, "spin–orbit shift": 0.0, "PBE0-D3(BJ) zero-point energy": -7.5, "heating to 298 K": -0.4}, "PBE0-D3(BJ)_entropy_at_298_K_J_per_mol_K": 4, "ωB97M-V_Gibbs_energy_at_1_bar_kJ_per_mol": {"298 K": 247, "500 K": 246, "700 K": 246}, "D3(BJ)_dispersion's_part_of_PBE0's_value_kJ_per_mol": -0.6}, "saddle_in_PBE0-D3(BJ)": {"imaginary_wavenumber_cm⁻¹": 1377, "breaking": [{"bond": "Ga–H", "length_Å": 1.631, "order": 0.66}, {"bond": "Ga–N", "length_Å": 2.019, "order": 0.89}], "forming": [{"bond": "N–H", "length_Å": 1.552, "order": 0.28}], "moving_hydrogen's_intrinsic_charge_e": 0.07, "centre's_intrinsic_charge_e": 0.25, "atoms_Å": "Ga 0.000 0.000 0.000; H -1.030 1.212 -0.363; H 1.022 -0.465 1.119; C -3.583 -1.159 0.628; C -2.957 0.124 0.105; N -1.767 0.530 0.821; C -2.018 1.046 2.151; C -0.834 1.818 2.696; H -2.867 -1.983 0.579; H -3.910 -1.057 1.665; H -4.456 -1.427 0.030; H -2.669 -0.024 -0.945; H -3.704 0.930 0.131; H -2.910 1.687 2.130; H -2.250 0.216 2.834; H -0.613 2.685 2.070; H 0.055 1.185 2.738; H -1.039 2.173 3.708"}}, "rates": {"method": "Transition-state theory for this one path, with no tunnelling or recrossing. It's capped where the step or its reverse would outrun the collisions of hard spheres 5 Å across. It's the forward rate alone, in the high-pressure limit, so a small molecule at a reactor's pressure can be far slower, and a surface far faster. The rates aren't checked against measurements, and an error of 10 kJ/mol changes one 8-fold at 300 °C. The methods share their entropies, whose error can be tenfold too, and isn't in the spread.", "200 °C": {"log10_of_the_rate_per_s": {"ωB97M-V": -14.2, "PBE0-D3(BJ)": -12.4, "r²SCAN-D4": -11.4, "ωB97M(2)": -14.3, "CCSD(T)": -13.0}, "spread_across_methods_in_powers_of_ten": 2.8, "in_ωB97M-V": {"set_by": "the saddle", "ΔH_kJ_per_mol": 247, "log10_of_the_prefactor_of_exp(−ΔH/RT)_per_s": 13.1}}, "300 °C": {"log10_of_the_rate_per_s": {"ωB97M-V": -9.3, "PBE0-D3(BJ)": -7.9, "r²SCAN-D4": -7.1, "ωB97M(2)": -9.4, "CCSD(T)": -8.4}, "spread_across_methods_in_powers_of_ten": 2.4, "in_ωB97M-V": {"set_by": "the saddle", "ΔH_kJ_per_mol": 246, "log10_of_the_prefactor_of_exp(−ΔH/RT)_per_s": 13.1}}, "400 °C": {"log10_of_the_rate_per_s": {"ωB97M-V": -5.9, "PBE0-D3(BJ)": -4.7, "r²SCAN-D4": -4.0, "ωB97M(2)": -6.0, "CCSD(T)": -5.1}, "spread_across_methods_in_powers_of_ten": 2.0, "in_ωB97M-V": {"set_by": "the saddle", "ΔH_kJ_per_mol": 246, "log10_of_the_prefactor_of_exp(−ΔH/RT)_per_s": 13.1}}}, "species": [{"species": "GaH2(NEt2)", "name": "(diethylamido)dihydridogallium", "formula": "C4H12GaN", "spin": "singlet", "starts_relaxed": {"by the learned potential": 32, "by DFT, until clearly higher": 3}, "in_PBE0-D3(BJ)": {"bonds_to_the_centre": [{"ligand": "H", "count": 2, "distances_Å": {"Ga–H": 1.547}, "bond_order": 0.94, "relaxed_force_constant_N_per_m": 232, "ligand's_intrinsic_charge_e": -0.15}, {"ligand": "NEt2", "count": 1, "distances_Å": {"Ga–N": 1.811}, "bond_order": 1.09, "relaxed_force_constant_N_per_m": 374, "ligand's_intrinsic_charge_e": -0.25}], "angles_degrees": {"H–Ga–H": [128], "H–Ga–N": [116]}, "centre's_charge_e": {"intrinsic": 0.56, "Bader": 1.28}, "dipole_moment_D": 0.86, "highest_filled_level_eV": -6.33, "orbital_gap_eV": 5.45, "zero_point_energy_kJ_per_mol": 401.1, "entropy_at_298_K_J_per_mol_K": 388, "strongest_harmonic_infrared_bands_[cm⁻¹,km/mol]": [[727, 150], [1228, 95], [2004, 292], [3005, 92], [3125, 124]], "atoms_Å": "Ga 0.000 0.000 0.000; H 0.036 -0.299 -1.518; H 1.100 0.658 0.866; C -3.886 -0.220 0.133; C -2.635 -1.086 0.175; N -1.515 -0.481 0.868; C -1.679 -0.283 2.294; C -1.761 -1.572 3.099; H -4.281 -0.025 1.132; H -3.671 0.741 -0.339; H -4.672 -0.717 -0.439; H -2.885 -2.056 0.624; H -2.320 -1.302 -0.849; H -0.830 0.305 2.652; H -2.571 0.323 2.498; H -0.868 -2.180 2.939; H -2.631 -2.171 2.824; H -1.840 -1.350 4.165"}}, {"species": "GaH", "name": "gallium monohydride", "formula": "HGa", "spin": "singlet", "spins_tried": ["singlet", "triplet"], "starts_relaxed": {"by the learned potential": 14, "by DFT, until clearly higher": 2}, "in_PBE0-D3(BJ)": {"bonds_to_the_centre": [{"ligand": "H", "count": 1, "distances_Å": {"Ga–H": 1.674}, "bond_order": 0.96, "relaxed_force_constant_N_per_m": 145, "ligand's_intrinsic_charge_e": -0.2}], "centre's_charge_e": {"intrinsic": 0.2, "Bader": 0.51}, "dipole_moment_D": 0.47, "highest_filled_level_eV": -5.97, "orbital_gap_eV": 4.27, "zero_point_energy_kJ_per_mol": 9.4, "entropy_at_298_K_J_per_mol_K": 200, "strongest_harmonic_infrared_bands_[cm⁻¹,km/mol]": [[1572, 852]], "atoms_Å": "Ga 0.000 0.000 0.000; H -1.279 0.527 0.943"}}, {"species": "HNEt2", "name": "diethylamine", "formula": "C4H11N", "smiles": "CCNCC", "spin": "singlet"}], "run_times": ["search over shapes, conformers and spins, with the learned potential OrbMol-v2, 3 runs (2 to 18 atoms): 13 to 100 s each on 4 vCPUs (AMD EPYC, Intel Xeon).", "PBE0-D3(BJ) relaxations and vibrations, in the DFT code (18 atoms): 231 s on 8 vCPUs (AMD EPYC).", "single points in four functionals, with PBE0's charges and bond orders, in the DFT code, 2 runs (18 atoms): 97 to 257 s each on 8 vCPUs (AMD EPYC).", "PBE0-D3(BJ) relaxations and vibrations, in the DFT code, 2 runs (2 to 16 atoms): 22 to 40 s each on 4 vCPUs (AMD EPYC).", "single points in four functionals, with PBE0's charges and bond orders, in the DFT code, 2 runs (2 to 16 atoms): 22 to 66 s each on 4 vCPUs (AMD EPYC).", "CCSD(T) in a triple-zeta basis, and MP2 in a quadruple-zeta one, in the DFT code, 3 runs (16 to 18 atoms): 30 to 264 s each on 16 vCPUs (AMD EPYC).", "CCSD(T) in a triple-zeta basis, and MP2 in a quadruple-zeta one, in the DFT code (2 atoms): 5 s on 4 vCPUs (AMD EPYC).", "search for the saddle point, with the learned potential OrbMol-v2 (18 atoms): 337 s on 4 vCPUs (AMD EPYC).", "PBE0-D3(BJ) saddle search and vibrations, in the DFT code (18 atoms): 150 s on 8 vCPUs (AMD EPYC)."]}